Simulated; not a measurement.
{"formula": "TiRh3", "space_group": "Pm-3m", "property": "relaxed structure and ground state", "method": {"name": "r²SCAN", "program": "dft", "in_general": "The crystal is relaxed with density functional theory in a plane-wave PAW code, using r²SCAN, a meta-GGA functional, with spin. DFT starts from a learned potential's guess (PET-MAD or PET-OMat) where that lies near the starting structure, and from the starting structure too where the guess goes far. A few collinear magnetic orders are tried wherever a moment survives, and the relaxation keeps the starting symmetry unless such an order lowers it. All this is at 0 K, for perfectly ordered crystals, without zero-point energy, spin–orbit coupling, a Hubbard U or long-range dispersion forces."}, "structure": {"cell": {"a": 3.821}, "sites": [["Ti", "1a", 0, 0, 0], ["Rh", "3c", 0, 0.5, 0.5]], "relaxed_in": "r²SCAN", "starting_structure": "a measured one from the Crystallography Open Database", "before_relaxation": {"space_group": "Pm-3m", "cell": {"a": 3.822}, "sites": [["Ti", "1a", 0, 0, 0], ["Rh", "3c", 0, 0.5, 0.5]]}}, "values": {"volume_Å3_per_atom": 13.94, "density_g_per_cm3": 10.62, "formation_energy_eV_per_atom": -0.671, "cohesive_energy_eV_per_atom": 5.92, "band_gap_eV": 0.0, "magnetic_order": "none"}, "measured": ["Measured at an unlisted temperature: a = 3.822 Å (Transactions of the American Institute of Mining, Metallurgical and Petroleum Engineers 215, 976, 1959; COD 1537861). The relaxed volume is 0.1% smaller."], "notes_on_the_results": {"notes": ["Relaxed TiRh₃: space group Pm-3m, 4 atoms in the primitive cell, 13.94 Å³ per atom, 10.62 g/cm³", "Neighbours: Ti has 12 Rh at 2.70 Å [cuboctahedron]. Rh has 4 Ti at 2.70 Å and 8 Rh at 2.70 Å [cuboctahedron]. The shortest Ti–Ti distance is 3.82 Å.", "Formation energy: −0.671 eV per atom, from ω-Ti (space group P6/mmm, lower in r²SCAN than its usual form) and fcc Rh (space group Fm-3m).", "Magnetism: no moments. No lower state came from starting with parallel or opposed spins.", "Band gap (r²SCAN): none, so it is a metal. The density of states at the Fermi level, averaged over about 0.1 eV, is 0.83 per eV per atom."]}, "run_times": {"this_calculation": ["r²SCAN single point, 17 runs: from 4 s (4 atoms, 256 k-points, spin-polarised) to 23 s (8 atoms, 432 k-points, spin-polarised, light settings) on 4 vCPUs (AMD EPYC), summing to 2.5 min.", "r²SCAN relaxation, 2 runs (4 atoms): 5 s (686 k-points, 5 steps) and 12 s (3,456 k-points, 4 steps) on 4 vCPUs (AMD EPYC).", "r²SCAN single point with band energies (4 atoms, 864 k-points, bands at 140 k-points): 5 s on 4 vCPUs (AMD EPYC).", "Together these used 11 vCPU-minutes."]}}